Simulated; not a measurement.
{"formula": "V", "space_group": "Im-3m", "property": "sound speeds, the Debye temperature, and rough estimates of the thermal conductivity", "method": {"name": "Christoffel's equation for sound, starting from the crystal as relaxed in SCAN", "program": "VASP 6.6.1", "in_general": "The elastic constants, from strained cells in the ground state's own method, give the speeds and the Debye temperature. Cahill's model gives the conductivity of a glass, and Slack's formula a rough one for the crystal, with no scattering calculated and the anharmonicity guessed from Poisson's ratio. In our test on 51 measured crystals, with r²SCAN's elastic constants, Slack's was typically off by a factor of 2.6, either way. The ground state's own program gives the stresses. Our own scripts fit the elastic constants to them, and apply the published formulas."}, "caution": "Some of these results are doubtful; see the notes after them.", "values": {"longitudinal_sound_speed_of_a_polycrystal_in_km/s": null, "shear_sound_speed_of_a_polycrystal_in_km/s": null, "Debye_mean_of_the_sound_speeds_in_km/s": null, "highest_sound_speed_in_any_direction_in_km/s": null, "lowest_sound_speed_in_any_direction_in_km/s": null, "acoustic_impedance_of_a_polycrystal_in_MRayl": null, "Debye_temperature_from_the_elastic_constants_in_K": null, "least_lattice_thermal_conductivity_at_300_K_by_Cahill's_model_in_W/(m_K)": null, "lattice_thermal_conductivity_at_300_K_by_Slack's_formula_in_W/(m_K)": null}, "structure": {"cell": {"a": 2.974}, "sites": [["V", "2a", 0, 0, 0]], "relaxed_in": "SCAN", "starting_structure": "a measured one from the Crystallography Open Database"}, "notes_on_the_results": {"notes": ["Sound, from the elastic constants by VASP's SCAN: not settled. A strained cell lies 1.5 meV per atom lower than it would if its stress were linear in the strain, so the stresses give no reliable elastic constants. That can happen where a strain lets an open shell's orbitals or spins settle into another state, or where the crystal is near an instability."]}, "run_times": {"this_calculation": ["The learned potential PET-OMat, finite-difference Hessian to precondition DFT's relaxation, 3 runs (1 atom): 1 s each on 4 vCPUs (AMD EPYC), summing to 3 s.", "VASP, SCAN relaxation in a fixed cell for the elastic constants, 3 runs (1 atom, 32×32×32 k-mesh, spin-polarised, 1 step): 18 to 68 min each on 16 vCPUs (AMD EPYC), summing to 2.0 h.", "Together these used 32 vCPU-hours."]}}